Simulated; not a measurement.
{"formula": "Ag3O4", "space_group": "P2_1/c", "property": "surface energy and work function", "of": {"face": "(0 1 0)", "terminations": ["O, with Ag at 0.43 Å and O at 0.86 Å beneath it as cut", "Ag, with O at 0.45 Å and O at 1.56 Å beneath it as cut"]}, "method": {"name": "r²SCAN on a slab", "program": "dft", "known_error": "In our r²SCAN tests on four faces of Fe and Ni, work functions were 0.25 to 1.0 eV too low, and Fe's mean surface energy matched measurement; other magnets' are untested."}, "notes": ["The slab was started in the crystal's magnetic order, and no other was tried at the face.", "The surface stress is rough: in our test on one face of a metal, it went from 0.8 to 1.9 N/m with the mesh and the thickness.", "The cut breaks 15.1 Ag–O (2.03 to 2.07 Å) bonds per nm², for the two new faces together.", "The slab's two sides differ, so its energy and stress are their means, and any pair of numbers is in the order of the terminations.", "The slab is bare and stoichiometric. A learned potential (PET-OMat) chose its cut and starting positions, from which r²SCAN relaxed it, with its middle held. A reconstruction may have been missed, and no other thickness was tried.", "The remaining notes are on the crystal's structure and ground state.", "Without a U, r²SCAN can turn an insulating oxide or halide with moments into a metal.", "r²SCAN can give a metal moments that are too large, or that the real one lacks, and can choose the wrong order."], "caution": "Some of these results are doubtful; see the notes after them.", "values": {"mean_surface_energy_J_per_m2": 1.02, "work_function_eV": [6.52, 5.98], "mean_tensile_surface_stress_averaged_over_directions_N_per_m": 1.8, "outer_atoms_move_out_from_slab_middle_A": [{"O": -0.22}, {"Ag": -0.67}]}, "structure": {"cell": {"a": 3.629, "b": 9.211, "c": 5.679, "beta": 105.58}, "sites": [["Ag", "2a", 0, 0, 0], ["Ag", "4e", 0.2857, 0.1411, 0.5489], ["O", "4e", 0.0472, 0.19, 0.8291], ["O", "4e", 0.476, 0.0466, 0.2732]], "relaxed_in": "r²SCAN", "starting_structure": "a measured one from the Crystallography Open Database", "slab": {"atoms": 28, "thickness_A": 18.4, "surface_cell": {"a": 3.63, "b": 5.68, "gamma": 105.6}}}, "ground_state": {"method": "r²SCAN", "program": "dft", "energy_above_hull_meV_per_atom": 45, "magnetic_order": "ferromagnetic", "kind_of_order_is_decided_in_this_method": false}, "notes_on_the_results": {"notes": ["Relaxing forms new Ag–O bonds of 2.06 Å in place of severed ones.", "It moves Ag atoms by up to 1.2 Å, so the values are of a face that has rearranged, and may no longer end as it was cut.", "Another cut of this face gives 1.04 J/m².", "The remaining notes are on the crystal's structure and ground state.", "The magnetic order is undecided, since the lowest states are too close to rank with confidence."]}, "run_times": {"this_property": ["The learned potential PET-OMat, first guess at the structure, which DFT may not use (14 atoms): 10 s on 4 vCPUs (AMD EPYC).", "The learned potential PET-OMat, screening and relaxations of candidate slabs, 5 runs: from 53 s (at most 96 atoms, 1 face) to 6.3 min (at most 96 atoms, 14 faces) on 16 vCPUs (AMD EPYC), summing to 13 min.", "r²SCAN relaxation in a fixed cell, 5 runs (spin-polarised, cell with vacuum): from 2.4 min (28 atoms, 70 k-points, 5 steps) to 5.9 min (56 atoms, 28 k-points, 6 steps) on 16 vCPUs (AMD EPYC), summing to 17 min.", "r²SCAN single point, 7 runs (spin-polarised): from 57 s (14 atoms, 1,080 k-points) to 5.7 min (56 atoms, 60 k-points, cell with vacuum) on 16 vCPUs (AMD EPYC), summing to 19 min.", "Together these used 13 vCPU-hours.", "These runs were for 4 cuts of its faces together."]}}